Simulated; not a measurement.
{"formula": "VCr3Pt12", "space_group": "P4/mmm", "property": "magnetocrystalline anisotropy and orbital moments", "method": {"name": "r²SCAN with spin–orbit coupling, in the projected form, by second variation, summed by tetrahedra", "program": "dft", "known_error": "On 20 ferromagnetic metals in our tests, given their measured structures and orders, it had the measured easy direction for 16 and the anisotropy constant within a factor of two for 10, but another order can reverse its sign. r²SCAN has no unique form for spins that can tilt. On 60 random magnets with small cells, in the DFT code but with smearing, older PAW data and coarser k-meshes, the spin–orbit part in its multicollinear form, which we trust less, differed from the projected form's by a median of 21%, and had the other sign for 6. In the projected form, second variation came within 10% of self-consistent runs for 56 of the 58 of those that had both."}, "notes": ["With so heavy an element, second variation can be a third off a self-consistent result.", "The anisotropy is for 0 K, and includes the dipolar energy. We haven't tested the orbital moments against measurements.", "An element's sites are numbered as they come in the structure.", "The remaining notes are on the crystal's structure and ground state.", "r²SCAN can give a metal moments that are too large, or that the real one lacks, and can choose the wrong order."], "structure": {"cell": {"a": 3.894, "c": 15.601}, "sites": [["V", "1a", 0, 0, 0], ["Cr", "1b", 0, 0, 0.5], ["Cr", "2g", 0, 0, 0.2513], ["Pt", "1c", 0.5, 0.5, 0], ["Pt", "1d", 0.5, 0.5, 0.5], ["Pt", "2h", 0.5, 0.5, 0.2491], ["Pt", "4i", 0, 0.5, 0.123], ["Pt", "4i", 0, 0.5, 0.3753]], "relaxed_in": "r²SCAN", "starting_structure": "a calculated one from the Alexandria database"}, "values": {"anisotropy_constant_MJ_per_m3": -0.23, "anisotropy_energy_meV_per_magnetic_atom": -0.084, "easy_plane_at_right_angles_to": "c", "direction_is_clear_of_the_k_point_error": true, "field_that_turns_it_out_of_the_plane_T": 1.1, "spin_magnetisation_T": 0.51, "orbital_moments_μB": {"spins along c": {"V": 0.029, "Cr1": 0.156, "Cr2": 0.111, "Pt1": 0.044, "Pt2": 0.079, "Pt3": 0.076, "Pt4": 0.05, "Pt5": 0.062}, "spins along [110]": {"V": 0.036, "Cr1": 0.147, "Cr2": 0.119, "Pt1": 0.048, "Pt2": 0.051, "Pt3": 0.062, "Pt4": 0.051, "Pt5": 0.073}}}, "ground_state": {"method": "r²SCAN", "program": "dft", "energy_above_hull_meV_per_atom": 0, "magnetic_order": "ferromagnetic"}, "notes_on_the_results": {"notes": ["Spin–orbit coupling is added to the collinear state by second variation. In r²SCAN the spin moments within atomic spheres are V 1.44, Cr1 3.06, Cr2 3.19, Pt1 −0.12, Pt3 −0.09, Pt4 −0.08, Pt5 −0.05 μB. The magnetic atoms are taken to be those of V, Cr1 and Cr2.", "The spins lie in the plane at right angles to c. Along c they cost 0.084 meV per magnetic atom more, so K = −0.227 MJ/m³, to within about 0.102 from the k-points and how they are summed.", "In meV per magnetic atom, the energy along [110] less that along c is made of −0.156 from spin–orbit coupling in second variation with smearing, +0.076 from removing the smearing and −0.003 from the dipolar fields between the atoms (without a sample's shape). Half the change in each element's spin–orbit energy is V −0.009, Cr −0.003, Pt +0.020. That splits what two elements cause together equally between them, and would add up to the first part if second order were exact. Here the shares add up to +0.009, which is far from it, so they are at best a rough guide to which element causes the anisotropy.", "Orbital moments are means over a site's atoms, projected on orthogonalised (Löwdin) atomic orbitals, in second variation, and positive where parallel to the atom's spin.", "As a magnet it has no easy axis, and so no magnetic hardness.", "The dipolar part is summed over the spin density of the run without spin–orbit coupling. It leaves out each atom's field on itself, taking an atom to be all the points that lie nearest to it.", "In its projected form, r²SCAN sees the spin density only along the direction that is being tested, so a tilt of the spins away from that direction has no exchange field.", "By the DFT code's own check, second variation's spin–orbit part may be off even in sign, through terms of higher order in the coupling or too coarse a k-mesh.", "The finest k-mesh has 5,400 points. The directions' energies are summed on it by tetrahedra, which have no smearing but converge more slowly with the k-mesh. The density, the spin and orbital moments and the elements' shares have a Gaussian smearing of 0.1 eV. The PAW data and the cutoff, of 627 eV, are the defaults of the DFT code."]}, "run_times": {"this_property": ["r²SCAN single point (16 atoms, 200 k-points, spin-polarised): 55 s on 8 vCPUs (Intel Xeon).", "NumPy and SciPy, dipolar sum over the spin density: 11 s on 8 vCPUs (Intel Xeon).", "r²SCAN single point with force-theorem magnetic anisotropy, continued from the converged state, 2 runs (16 atoms, 200 k-points, spin-polarised): 12 min (1,600-point k-mesh for the non-self-consistent bands) and 17 min (5,400-point k-mesh for the non-self-consistent bands) on 8 vCPUs (Intel Xeon).", "Together these used 3.9 vCPU-hours."]}}